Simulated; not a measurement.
{"formula": "La2ZnPdO6", "space_group": "P2_1/c", "property": "point defect", "of": {"defect": "Pd vacancy"}, "method": {"name": "r²SCAN supercell at one k-point, searched from several starting structures in PBEsol, corrected for its size, and set against HSE06's band edges", "program": "VASP 6.6.1, with our DFT code for the band edges and the permittivity, and pydefect 0.10.1 for the correction"}, "notes": ["Charges from +2 to −4 were calculated, in a supercell of 80 atoms whose images lie 11.2 Å apart. There, at one mean-value k-point, away from Γ, VASP relaxed 48 defect structures with PBEsol, and then, with r²SCAN, the best at each charge that the defect held. A relaxation stops, often at its first step in the second functional, once it is predicted to gain under 4 meV more in the first or 8 meV in the second, and that gain is counted. One that runs out of steps may have up to 50 meV left. The size correction (after Kumagai and Oba) uses a static permittivity of 22 to 23 by axis.", "At a charge of −2 or above, the vacancy's holes can bond the anions around it in many ways. So further starting structures brought those anions together, or moved one towards the empty site. The most promising new structures, if any, were also relaxed in r²SCAN, and count where it finds them clearly lower. A still lower one isn't ruled out.", "The remaining notes are on the crystal's structure and ground state.", "The gap of an oxide of Zn, Cd, In or tetravalent Sn in r²SCAN is often half the real one."], "caution": "Some of these results are doubtful; see the notes after them.", "structure": {"cell": {"a": 5.583, "b": 5.652, "c": 9.673, "beta": 125.22}, "sites": [["La", "4e", 0.2594, 0.0451, 0.7496], ["Zn", "2a", 0, 0, 0], ["Pd", "2d", 0.5, 0, 0.5], ["O", "4e", 0.169, 0.0186, 0.253], ["O", "4e", 0.2573, 0.7064, 0.0448], ["O", "4e", 0.3409, 0.213, 0.0456]], "relaxed_in": "r²SCAN", "starting_structure": "a calculated one from the Alexandria database"}, "values": {"host_band_gap_eV": 2.94, "stable_charges": [2, 0, -4], "further_charges_may_be_stable": true, "transition_levels": [{"charges": "+2/0", "above_valence_band_eV": 0.96, "below_conduction_band_eV": 1.97}, {"charges": "0/-4", "above_valence_band_eV": 1.41, "below_conduction_band_eV": 1.53}], "formation_energy_with_fermi_level_at_valence_band_top_eV": {"+2": 3.36, "0": 5.29, "-2": 8.14, "-4": 10.93}, "formation_energy_with_fermi_level_in_mid_gap_eV": 5.05, "growth_for_these_energies": {"chemical_potentials_from_elements_at_0_K_eV": {"Pd": -0.65}, "in_equilibrium_with": ["solid ZnO from the Materials Project", "solid La₂Pd₂O₅ from the Materials Project", "solid La₂O₃ from the Materials Project"]}}, "ground_state": {"method": "r²SCAN", "program": "our DFT code", "energy_above_hull_meV_per_atom": 0, "magnetic_order": "none"}, "notes_on_the_results": {"notes": ["Aligned by the mean electrostatic potential, HSE06's valence-band top lies 0.97 eV below r²SCAN's, and its conduction-band bottom 0.30 eV above r²SCAN's, whose gap is 1.67 eV with the supercell's settings. Unless it is said below, a deep level stays put while those edges move, so its depth changes by that edge's shift.", "The level (+2/0) is where those two charges cross, but the charge +1 may be stable between them, since its electron might trap itself in so polar a crystal, and no distortion that would trap it was calculated. The charge of 0 may not be stable at all, since the state at a charge of +1 may lie lower. The level (0/−4) is where those two charges cross, but the charge −1 may be stable between them, since its hole might trap itself in so polar a crystal, and no distortion that would trap it was calculated. The charge of 0 may not be stable at all, since the state at a charge of −1 may lie lower.", "At a charge of −4, its 6 nearest O (at first 2.01 Å away) move about 0.15 Å outwards. At a charge of 0, one O atom nearby moves 1.5 Å, and then has 2 O at 1.47 Å. At a charge of +2, one O atom nearby moves 1.4 Å, and then has 2 O at 1.47 Å, while one other O atom moves 1.0 Å, and 5 atoms have between them formed 3 O–O bonds of 1.47 to 1.49 Å.", "At a charge of −2 it or the atoms near it can rearrange, but the best such structure that was found misses being stable by 0.03 eV where it comes nearest: its 6 nearest O (at first 2.01 Å away) move by up to 0.2 Å outwards and 0.4 Å inwards, and two O have formed a bond of 1.51 Å.", "By these energies the crystal can't form from O₂ at 1000 K and 1 bar (−1.10 eV for O), so the growth that needs the least of that gas is taken, whether or not it is the best.", "The following capture's numbers are only for information, and aren't settled, since one of its two states is never stable. At a charge of −3 the defect can capture an electron from the conduction-band bottom, which frees 1.98 eV. The atoms then move, by 2.3 amu^½ Å in mass-weighted distance, and give 0.43 eV to phonons, so the emission peaks at 1.55 eV. Of that relaxation, 0.22 eV is the correction for the cell's size, mostly for the ions' polarisation beyond it. The motion and its forces are only those within the cell. By the forces that set off that motion, the phonons' mean energy is 41 meV, and so the Huang–Rhys factor is 10. That makes the band 0.31 eV wide at half its height in the cold, and 0.38 eV at 300 K. The two states' parabolas cross 1.4 eV up, which is the classical barrier to capture without light. Any error in HSE06's gap passes into these energies. This capture is at the level (−3/−4), 0.96 eV above the valence-band top and 1.98 eV below the conduction-band bottom. That isn't among the levels above, since the state at a charge of −3 misses being stable by 0.45 eV where it comes nearest. In that state the hole traps itself. 36% of its orbital is on one O, with 14% on one Zn and 7% on another O nearby. The first O's bond to Zn, of 1.95 Å, hardly changes, and its 4 bonds to La, of 2.32 to 3.34 Å, change by between −0.06 and +0.09 Å.", "These further numbers aren't settled. States at a charge of +1 and −1 aren't counted, since this method can't put a further, loosely held hole on the same footing as the trapped first one. If they are counted, then by r²SCAN's own states, at +2, +1, 0, −1, −2 and −4, without the trapped one, the metastable (−1/−2) lies 0.43 eV above the valence-band top, (0/−4) lies 1.41 eV above the valence-band top and the metastable (+2/+1) lies 1.08 eV below the conduction-band bottom. A carrier in a wide orbital is counted from its band edge there, and moves with it from r²SCAN to HSE06. The energy of so spread a hole depends on the cell. At its one k-point, the perfect crystal's highest filled level lies 0.10 eV below the valence-band top.", "With the Fermi level at the valence-band top, the formation energy is 9.97 eV at a charge of −3. By these runs that charge is never stable.", "With the Fermi level less than 0.21 eV below the conduction-band bottom its energy is below zero, so it would form until it had pushed the Fermi level back.", "The size correction reaches 2.2 eV, so the energy at a charge of −4 is less sure. The level (+2/0) lies inside r²SCAN's own valence band, and would leave the gap if it moved with that edge to HSE06's. Only the nearest neighbours are listed, so longer bonds may be left out. In such a compound of Pd, HSE06's gap may be too wide as well as too narrow, and the levels' depths err with it. The edges' error also passes into the formation energies of charged states, and of those with a shallow or localised carrier."], "on_the_method": {"known_error": "This sort of defect wasn't checked systematically, but donors' levels deeper than 0.1 eV were 0.4 eV from measured ones on average, and anion vacancies' 0.6 eV; formation energies were 0.5 eV off for Schottky and Frenkel pairs, nearly all in halides, and a like calculation of neutral oxygen vacancies was 0.8 eV off."}}, "run_times": {"this_property": ["Our DFT code, r²SCAN single point (20 atoms, 36 k-points): 16 s on 4 vCPUs (Intel Xeon).", "Our DFT code, HSE06 single point (20 atoms, 32 k-points): 1.9 min on 16 vCPUs (Intel Xeon).", "Our DFT code, r²SCAN single point with band energies (20 atoms, 72 k-points, bands at 4 k-points): 24 s on 4 vCPUs (Intel Xeon).", "Our DFT code, r²SCAN DFPT Γ-point phonons, permittivity and Born charges with their ground state (20 atoms, 75 k-points, further k-points of its own for the field's response): 82 s on 16 vCPUs (Intel Xeon).", "pydefect, finite-size charge corrections, 46 runs: 2 to 5 s each on 4 vCPUs, summing to 2.0 min.", "Its runs, timed or not, include those on the perfect crystal, and any on an element, but not those behind its hull of competing phases."]}}